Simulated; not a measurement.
{"formula": "La2Ga7Al", "space_group": "P-4m2", "property": "electric field gradients and quadrupole couplings", "method": {"name": "r²SCAN", "program": "dft", "known_error": "In our tests on 74 crystals, 83 quadrupole couplings of various elements lay typically 10% from the measured ones, and within 25% four times in five, though small ones can be far off."}, "notes": ["The gradients are for atoms at rest. Vzz is the tensor's principal value of largest size. A coupling is the size of eQVzz/h, for the isotope's tabulated quadrupole moment Q (Stone, IAEA, INDC(NDS)-0833, 2021). A site's number counts its element's sites in the structure's order."], "caution": "Some of these results are doubtful; see the notes after them.", "structure": {"cell": {"a": 4.448, "c": 10.319}, "sites": [["La", "2g", 0, 0.5, 0.2476], ["Ga", "1a", 0, 0, 0], ["Ga", "1b", 0.5, 0.5, 0], ["Ga", "1c", 0.5, 0.5, 0.5], ["Ga", "2g", 0, 0.5, 0.6306], ["Ga", "2g", 0, 0.5, 0.8714], ["Al", "1d", 0, 0, 0.5]], "relaxed_in": "r²SCAN", "starting_structure": "a calculated one from the Alexandria database"}, "values": {"sites": {"La": {"Vzz_1e21_V_per_m2": 2.98, "asymmetry": 0.18, "isotope": "139La", "quadrupole_coupling_size_MHz": 14.9, "highest_NQR_line_MHz": 3.17}, "Ga1": {"Vzz_1e21_V_per_m2": -6.01, "asymmetry": 0.0, "isotope": "69Ga", "quadrupole_coupling_size_MHz": 24.8, "highest_NQR_line_MHz": 12.4}, "Ga2": {"Vzz_1e21_V_per_m2": -6.09, "asymmetry": 0.0, "isotope": "69Ga", "quadrupole_coupling_size_MHz": 25.2, "highest_NQR_line_MHz": 12.6}, "Ga3": {"Vzz_1e21_V_per_m2": -5.5, "asymmetry": 0.0, "isotope": "69Ga", "quadrupole_coupling_size_MHz": 22.7, "highest_NQR_line_MHz": 11.4}, "Ga4": {"Vzz_1e21_V_per_m2": -2.48, "asymmetry": 0.58, "isotope": "69Ga", "quadrupole_coupling_size_MHz": 10.2, "highest_NQR_line_MHz": 5.4}, "Ga5": {"Vzz_1e21_V_per_m2": 0.16, "asymmetry": 0.39, "isotope": "69Ga", "quadrupole_coupling_size_MHz": 0.674, "highest_NQR_line_MHz": 0.346}, "Al": {"Vzz_1e21_V_per_m2": -2.02, "asymmetry": 0.0, "Vzz_axis": "along c", "isotope": "27Al", "quadrupole_coupling_size_MHz": 7.16, "highest_NQR_line_MHz": 2.15}}}, "ground_state": {"method": "r²SCAN", "program": "dft", "energy_above_hull_meV_per_atom": 15, "magnetic_order": "none"}, "notes_on_the_results": {"notes": ["By Löwdin's projections, Al's p orbital along the axis of Vzz holds 0.76 electrons, and the two across it 0.61 each on average. These counts move charge from anions to cations, so they compare only between sites with like neighbours, and to about 0.03 electron. In our tests an imbalance of under 0.2 electron followed the gradient poorly.", "At La, Ga1, Ga2, Ga3, Ga4 and Ga5, a coarser mesh of k-points may change the gradient by up to a quarter, or by 0.04 × 10²¹ V/m² where it is small."]}, "run_times": {"this_property": ["r²SCAN single point with electric field gradients, 2 runs (10 atoms): 15 s (968 k-points) and 28 s (1,960 k-points) on 16 vCPUs (AMD EPYC).", "r²SCAN single point (10 atoms, 432 k-points): 40 s on 4 vCPUs (AMD EPYC).", "Together these used 14 vCPU-minutes."]}}